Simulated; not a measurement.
{"formula": "Cr4V2O9", "space_group": "P-3c1", "property": "a calculation that gave no result", "of": {"calculation": "magnetocrystalline anisotropy", "settings": {"functional": "r2SCAN", "self-consistent": false}}, "method": {"name": "magnetocrystalline anisotropy, for the crystal as relaxed in r²SCAN+U (U = 1 eV on Cr and 1 eV on V)", "program": "dft"}, "notes": ["The remaining notes are on the crystal's structure and ground state.", "In our tests on oxides, the gap in r²SCAN with a U missed measured ones by 0.5 eV on average, and was about as often too wide as too narrow.", "r²SCAN+U can choose the wrong magnetic order, or give one to a crystal that really has none."], "structure": {"cell": {"a": 4.987, "c": 13.743}, "sites": [["Cr", "4d", "1/3", "2/3", 0.0134], ["Cr", "4d", "1/3", "2/3", 0.3186], ["V", "4c", 0, 0, 0.1491], ["O", "6f", 0.3064, 0, 0.25], ["O", "12g", 0.0268, 0.3635, 0.9174]], "relaxed_in": "r²SCAN+U (U = 1 eV on Cr and 1 eV on V)", "starting_structure": "a calculated one from the Alexandria database"}, "ground_state": {"method": "r²SCAN+U", "program": "dft", "energy_above_hull_meV_per_atom": 8, "magnetic_order": "antiferromagnetic"}, "notes_on_the_results": {"notes": ["The anisotropy is not settled, since the spins' response to spin–orbit coupling comes out unstable. An unstable response may be the method's fault, or the calculated collinear order may be no minimum."]}, "run_times": {"this_calculation": ["r²SCAN single point with force-theorem magnetic anisotropy, stopped by an error, 3 runs (30 atoms, 36 k-points, spin-polarised): 41 to 64 s each on 16 vCPUs (AMD EPYC), summing to 2.6 min."]}}